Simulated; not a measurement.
{"formula": "PbCrO4", "space_group": "P2_1/c", "property": "the elastic constants, and the bulk, shear and Young's moduli, in a hybrid", "method": {"name": "small strains in a hybrid, starting from the crystal as relaxed in r²SCANh", "program": "dft", "run_in": "r²SCANh", "as_run": ["The DFT code strained the relaxed crystal in r²SCANh. Its stresses are corrected for a coarse k-mesh by runs of r²SCAN."], "in_general": "The crystal is strained slightly along each independent direction, in the hybrid that relaxed it and its own magnetic order. Each cell's atoms are relaxed on a coarse k-mesh, and r²SCAN's change of stress on a fine one corrects for that, except in a magnetic or correlated insulator, or where a strain nearly closes r²SCAN's gap. The moduli are Hill's means at 0 K. The DFT code relaxes the crystal and each strained cell's atoms, and gives the stresses. Our own scripts combine them and fit the constants."}, "notes": ["The DFT code strained the relaxed crystal in r²SCANh. Its stresses are corrected for a coarse k-mesh by runs of r²SCAN."], "values": {"bulk_modulus_in_GPa": 47, "shear_modulus_in_GPa": 22, "Young's_modulus_in_GPa": 56}, "structure": {"cell": {"a": 6.796, "b": 7.424, "c": 8.741, "beta": 127.18}, "sites": [["Pb", "4e", 0.1818, 0.1395, 0.2842], ["Cr", "4e", 0.3205, 0.6643, 0.2013], ["O", "4e", 0.1443, 0.657, 0.6278], ["O", "4e", 0.194, 0.5087, 0.2475], ["O", "4e", 0.3478, 0.5995, 0.0344], ["O", "4e", 0.4003, 0.2103, 0.113]], "relaxed_in": "r²SCANh", "starting_structure": "a measured one from the Crystallography Open Database"}, "notes_on_the_results": {"notes": ["Elastic constants in GPa (atoms relaxed under strains of about 1%, x along a and y in the plane of a and b): C₁₁ = 109, C₁₂ = 20.2, C₁₃ = 29.5, C₂₂ = 87.3, C₂₃ = 33.8, C₃₃ = 66.9, C₄₄ = 27.3, C₅₅ = 14.7, C₆₆ = 17.7, C₁₅ = 2.6, C₂₅ = −7.2, C₃₅ = −2.4, C₄₆ = −7.9.", "A polycrystal, by Hill's mean: bulk modulus 47.1 GPa, shear modulus 21.7 GPa, Young's modulus 56.5 GPa, Poisson's ratio 0.30.", "Held at the hybrid's lattice and not its own, and with its atoms relaxed, r²SCAN gives a bulk modulus of 49.4 GPa and a shear modulus of 21.9 GPa."]}, "run_times": {"this_calculation": ["r²SCAN relaxation in a fixed cell for the elastic constants, 9 runs (24 atoms, 60 k-points): from 22 s (5 steps) to 67 s (6 steps) on 16 vCPUs, summing to 5.3 min.", "r²SCANh relaxation in a fixed cell for the elastic constants, 8 runs (24 atoms, 20 k-points): from 22 s (3 steps) to 2.2 min (4 steps) on 16 vCPUs, summing to 6.3 min.", "r²SCAN single point for the elastic constants, 12 runs (24 atoms): from 20 s (20 k-points) to 63 s (60 k-points) on 4 vCPUs (Intel Xeon), summing to 8.1 min.", "r²SCAN single point for the elastic constants, 4 runs (24 atoms, 60 k-points): 12 to 15 s each on 16 vCPUs, summing to 51 s.", "Together these used 3.9 vCPU-hours."]}}